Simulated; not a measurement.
{"series": "Re through openings in monolayer 1H-MoSe₂", "what_changes": "the opening", "about": "These values are gathered from the members' own records, and the series may have further members that aren't given here. A pair of members is compared in the methods that have both. The methods disagree on it if two put it in opposite orders, each by more than any stated margin, and it's otherwise too close to tell if one is within that margin. Signs are counted likewise. A percentage is null where the mean size is within the margin. Agreement between methods doesn't show that they're right.", "quantities": [{"quantity": "the barrier for one neutral atom to pass through, from where it lands on the upper face (0 where it falls into the opening; a low one can hide a deep trap, as it leaves out the energy to get away), in eV", "methods_and_checks": ["Plane-wave PAW DFT in our DFT code, on a neutral, free-standing sheet. r²SCAN+rVV10 (in TaS₂ and NbS₂, rev-vdW-DF2) relaxed the minima and paths, which the learned potential PET-MAD-S 1.6 proposed, and the other functionals are single points at its structures. The barriers are unchecked, as we found no measured one for a metal's passage through a known opening. Against related measurements, mostly on supported sheets or bulk crystals, r²SCAN+rVV10 missed two of our marks. Taking a top under the free atom's energy plus 0.3 eV as passable, it gave 4 of 5 reported outcomes (3 of them inferred with DFT's help), but not the only one that was blocked, Au at bilayer silica. For K on graphene it gave a binding 46% (0.46 eV) stronger, and a height just over 7% lower, than those on graphite, against marks of 25% and 7%. It met our marks on 6 bond lengths in graphene's holes (1.2% off on average; 4 are EXAFS fits of N-doped carbon powders) and on adatoms' sites and magnetism (5 of 6 right, but not Co's site). The search can miss a lower path or minimum. A second one, with other random starts and twice the effort, moved 5 of 58 random cases' barriers by over 0.1 eV: one down by 0.4 eV (53%), and four up by 8 to 14%. Another learned potential led DFT to a barrier over 0.1 eV lower in 2 of 27 (by 4 to 5%), and to such a deeper minimum in 1 of 28 (by 7% of its binding). Cells about twice as large moved 10 barriers by 0.05 eV on average (1.5% of their mean, but 45% of the smallest), and their binding energies by up to 7%, though the cases that depend most on the k-mesh weren't among them. In 4 cases VASP, on the same structures, differed by up to 0.02 eV in the barrier (at most 8%) and up to 0.13 eV in the binding energy (29% of that one)."], "members": [{"member": "O in place of one Se of the upper face", "note": "A trap lies on the path, out of which the atom has to climb about 1.1 eV in r²SCAN+rVV10, more than the barrier from above.", "r²SCAN+rVV10": 0.23, "HSE06+rVV10": 0.26, "rev-vdW-DF2": 0.21, "RPBE": 0.2}, {"member": "no defect", "note": "From above the atom can stop at a height of 2.6 Å, but a way that never rises more than 0.1 eV above that leads on to a minimum that is 1.02 eV lower, in r²SCAN+rVV10 on the coarser k-mesh, if the spin changes freely. So that minimum is taken as the landing. A trap lies on the path, out of which the atom has to climb about 1.0 eV in r²SCAN+rVV10, more than the barrier from above.", "HSE06+rVV10": 0.74, "rev-vdW-DF2": 0.67, "RPBE": 0.71}, {"member": "one Mo vacancy", "note": "From above the atom relaxes as far as it does from below, so no barrier was found on the way in. What holds it back is the depth of its minimum.", "r²SCAN+rVV10": 0.0}, {"member": "one Se vacancy in the upper face", "note": "On the way from below the atom meets a trap, out of which it has to climb about 2.9 eV in r²SCAN+rVV10, more than the barrier from that side. A negative barrier means that those single points put the top's structure under the landing's, so that they show no barrier at that structure. In r²SCAN+rVV10 the cell's moment is 3 μB at the upper landing and 5 at the top, so the barrier assumes that the spin changes freely on the way. The top is a crossing of two electronic states, and not a smooth saddle. Other functionals would put that crossing elsewhere, so their single points there are probably too low.", "r²SCAN+rVV10": 3.72, "HSE06+rVV10": 3.84, "rev-vdW-DF2": 3.59, "RPBE": 3.32}, {"member": "two Se vacancies, one in each face and as close as they can be", "note": "From above the atom can stop at a height of 1.4 Å, but a way that never rises more than 0.1 eV above that leads on to a minimum that is 0.11 eV lower, in r²SCAN+rVV10 on the coarser k-mesh. So that minimum is taken as the landing.", "r²SCAN+rVV10": 1.35, "HSE06+rVV10": 1.29, "rev-vdW-DF2": 1.25, "RPBE": 1.39}, {"member": "a vacancy of one Mo and three of its Se neighbours (cut from the upper face)", "note": "From above the atom relaxes as far as it does from below, so no barrier was found on the way in. What holds it back is the depth of its minimum. From below, another drop stopped further out, at a height of -0.7 Å and 0.8 eV higher in r²SCAN+rVV10, and the hop in from there wasn't climbed.", "r²SCAN+rVV10": 0.0}, {"member": "two neighbouring empty Se columns", "note": "The program couldn't confirm that the top is a first-order saddle.", "HSE06+rVV10": 0.72, "rev-vdW-DF2": 0.63, "RPBE": 0.72}]}, {"quantity": "the atom's binding energy in the deepest minimum that was found at the opening with the sheet's atoms in their places, from the free atom (positive where it binds), in eV", "methods_and_checks": ["Plane-wave PAW DFT in our DFT code, on a neutral, free-standing sheet. r²SCAN+rVV10 (in TaS₂ and NbS₂, rev-vdW-DF2) relaxed the minima and paths, which the learned potential PET-MAD-S 1.6 proposed, and the other functionals are single points at its structures. The barriers are unchecked, as we found no measured one for a metal's passage through a known opening. Against related measurements, mostly on supported sheets or bulk crystals, r²SCAN+rVV10 missed two of our marks. Taking a top under the free atom's energy plus 0.3 eV as passable, it gave 4 of 5 reported outcomes (3 of them inferred with DFT's help), but not the only one that was blocked, Au at bilayer silica. For K on graphene it gave a binding 46% (0.46 eV) stronger, and a height just over 7% lower, than those on graphite, against marks of 25% and 7%. It met our marks on 6 bond lengths in graphene's holes (1.2% off on average; 4 are EXAFS fits of N-doped carbon powders) and on adatoms' sites and magnetism (5 of 6 right, but not Co's site). The search can miss a lower path or minimum. A second one, with other random starts and twice the effort, moved 5 of 58 random cases' barriers by over 0.1 eV: one down by 0.4 eV (53%), and four up by 8 to 14%. Another learned potential led DFT to a barrier over 0.1 eV lower in 2 of 27 (by 4 to 5%), and to such a deeper minimum in 1 of 28 (by 7% of its binding). Cells about twice as large moved 10 barriers by 0.05 eV on average (1.5% of their mean, but 45% of the smallest), and their binding energies by up to 7%, though the cases that depend most on the k-mesh weren't among them. In 4 cases VASP, on the same structures, differed by up to 0.02 eV in the barrier (at most 8%) and up to 0.13 eV in the binding energy (29% of that one)."], "members": [{"member": "O in place of one Se of the upper face", "r²SCAN+rVV10": 3.44, "HSE06+rVV10": 3.24, "rev-vdW-DF2": 3.54, "RPBE": 2.46}, {"member": "no defect", "r²SCAN+rVV10": 2.51, "HSE06+rVV10": 2.75, "rev-vdW-DF2": 2.68, "RPBE": 1.41}, {"member": "one Mo vacancy", "r²SCAN+rVV10": 12.15, "HSE06+rVV10": 12.4, "rev-vdW-DF2": 12.04, "RPBE": 10.87}, {"member": "one Se vacancy in the upper face", "note": "The top is a crossing of two electronic states, and not a smooth saddle. Other functionals would put that crossing elsewhere, so their single points there are probably too low.", "r²SCAN+rVV10": 4.93, "HSE06+rVV10": 4.9, "rev-vdW-DF2": 4.83, "RPBE": 3.81}, {"member": "two Se vacancies, one in each face and as close as they can be", "r²SCAN+rVV10": 5.03, "HSE06+rVV10": 4.96, "rev-vdW-DF2": 5.17, "RPBE": 4.0}, {"member": "a vacancy of one Mo and three of its Se neighbours (cut from the upper face)", "r²SCAN+rVV10": 7.58, "HSE06+rVV10": 7.16, "rev-vdW-DF2": 7.79, "RPBE": 6.93}, {"member": "two neighbouring empty Se columns", "note": "The program couldn't confirm that the top is a first-order saddle.", "r²SCAN+rVV10": 6.12, "HSE06+rVV10": 5.88, "rev-vdW-DF2": 6.31, "RPBE": 5.1}]}]}